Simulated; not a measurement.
{"formula": "UNi2P2", "space_group": "I4/mmm", "property": "Bader charges", "method": {"name": "r²SCAN, with Bader's analysis of the density", "program": "our DFT code", "known_error": "In our tests on over 100 crystals, our DFT code's and VASP's mean charges of an element differed by 0.01 e in the median, and by about 0.3 e at most, in perchlorates, where our DFT code's match a calculation with all the electrons."}, "notes": ["A Bader charge is not an oxidation state: in a salt it's usually smaller, and in an alloy it also counts how the atoms share the space.", "Our own script averages the atoms' charges, and gives any maximum of the density on a bond between two like atoms of a non-metal or metalloid to those atoms.", "Electrons between the atoms, as in an electride, count as an atom's unless the density has a maximum there.", "The values leave out spin–orbit coupling.", "The remaining notes are on the crystal's structure and ground state.", "A real form can lie above another if it is made at high pressure or temperature. DFT can also misrank two forms, as r²SCAN puts rutile above anatase, and hcp Co above bcc.", "A partly filled 5f shell has several states in r²SCAN, and a calculation can end in one that is up to 0.1 eV per atom above the lowest, with another gap and another ranking of the magnetic orders. In our tests, r²SCAN's volumes for metals with moments on uranium ran from 4% too small to 7% too large.", "DFT can miss strong correlation in the 5f bands of uranium, so the real states at the Fermi level may be quite different.", "r²SCAN can give a metal moments that are too large, or that the real one lacks, and can choose the wrong order."], "caution": "The crystal's structure or ground state is in some doubt; see the notes after the results.", "values": {"mean_charges_e": {"U": 1.61, "Ni": 0.02, "P": -0.82}, "mean_basin_volumes_Å3": {"U": 18.9, "Ni": 10.9, "P": 15.5}}, "structure": {"cell": {"a": 3.803, "c": 9.92}, "sites": [["U", "2a", 0, 0, 0], ["Ni", "4d", 0, 0.5, 0.25], ["P", "4e", 0, 0, 0.3733]], "relaxed_in": "r²SCAN", "starting_structure": "a calculated one from the Materials Project"}, "ground_state": {"method": "r²SCAN", "program": "our DFT code", "energy_above_hull_meV_per_atom": 60, "magnetic_order": "antiferromagnetic"}, "notes_on_the_results": {"notes": ["The remaining notes are on the crystal's structure and ground state.", "The crystal lies 60 meV per atom above another structure of this formula, one built by analogy with a form of ThNi₂P₂, in space group Pnma.", "The ground state's moments on uranium are the spins alone, without the orbital moments that spin–orbit coupling brings. The real moments on uranium, and their order, may be quite different, and in many such metals they vanish.", "In its magnetic order, a distortion strains the crystal by up to 0.5%, which is averaged out in the structure that is given."]}, "run_times": {"this_property": ["Our DFT code, r²SCAN single point with Bader charges (10 atoms, 768 k-points, spin-polarised): 84 s on 16 vCPUs (AMD EPYC)."]}}